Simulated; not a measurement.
{"formula": "CeSb3S6", "space_group": "P2_1/m", "property": "refractive index and optical absorption", "method": {"name": "r²SCAN+rVV10 by independent particles, moved to HSE06's gap, without excitons, local fields, phonons or spin–orbit coupling", "program": "dft"}, "notes": ["Coordinates of k are in the reciprocal axes of the conventional cell.", "The remaining notes are on the crystal's structure and ground state.", "r²SCAN leaves the 4f electron of trivalent Ce at the Fermi level, which can make an insulator a metal. A partly filled 4f shell has several states in r²SCAN, and a calculation can end in one that is up to 0.1 eV per atom above the lowest.", "The ground state's two gaps alone don't show whether spin–orbit coupling has inverted the bands.", "Beside the open 4f shell of trivalent Ce, Eu or Yb, the gap in r²SCAN+rVV10 usually opens at the 4f levels, and was 4 to 8 times too narrow in our tests on five oxides.", "r²SCAN+rVV10 can choose the wrong magnetic order, or give one to a crystal that really has none."], "caution": "Some of these results are doubtful; see the notes after them.", "values": {"refractive_index_at_589_nm": null, "onset_of_direct_absorption_at_1_per_μm_eV": null}, "structure": {"cell": {"a": 11.372, "b": 3.876, "c": 11.613, "beta": 99.63}, "sites": [["Ce", "2e", 0.1847, 0.25, 0.0248], ["Sb", "2e", 0.3368, 0.25, 0.415], ["Sb", "2e", 0.5819, 0.25, 0.1637], ["Sb", "2e", 0.9733, 0.25, 0.699], ["S", "2e", 0.1212, 0.25, 0.447], ["S", "2e", 0.2724, 0.25, 0.7901], ["S", "2e", 0.6214, 0.25, 0.4432], ["S", "2e", 0.619, 0.25, 0.9611], ["S", "2e", 0.7881, 0.25, 0.7805], ["S", "2e", 0.9594, 0.25, 0.1189]], "relaxed_in": "r²SCAN+rVV10", "starting_structure": "a calculated one from the Alexandria database"}, "ground_state": {"method": "r²SCAN+rVV10", "program": "dft", "energy_above_hull_meV_per_atom": 10, "magnetic_order": "ferromagnetic", "kind_of_order_is_decided_in_this_method": false}, "notes_on_the_results": {"notes": ["The unshifted direct gap is under 0.15 eV. The dipoles grow as one over that gap, and a shift doesn't shrink them, so the absorption near the edge can be far too high. So none of the figures in these notes is given as a value.", "Optical spectrum by independent particles, in the DFT code with r²SCAN+rVV10, without excitons, local fields, phonons or spin–orbit coupling. Every transition is moved up by 1.51 eV, which makes the least direct gap 1.64 eV, as in HSE06. The band gap in HSE06 is 1.58 eV, and without phonons nothing is absorbed between the two.", "The transition across r²SCAN+rVV10's least direct gap, at the zone-boundary point k = (0.5, 0, 0), is forbidden or nearly so: its Kane energy 2|p|²/m is under 0.01 eV. The first one at that point whose mean Kane energy is 1 eV or more lies 1.78 eV higher.", "Averaged over polarisations, absorption reaches 1 per μm (10⁴ cm⁻¹) at 1.64 eV, which is 0.06 eV above the band gap of 1.58 eV, and 10 per μm at 3.51 eV. At 589 nm (2.10 eV) it is 0.63 per μm.", "Some polarisation reaches 1 per μm at 1.64 eV, but from 1.92 to 2.12 eV none does, and only at 2.40 eV do they all. So no spread is given. The first polarisation lies at 20° from b and the last at 4° from c, 85° apart. In between, the strongest absorption falls back to 0.79 per μm, at 2.08 eV.", "Up to 9 eV, the mean ε₂, smoothed by 0.1 eV, has peaks of 0.57 at 2.4 eV and 16 at 5.5 eV.", "With the ions held, the mean permittivity is 7.77 in the static limit, for a long-wave index of 2.79 and a birefringence of 0.254. At 589 nm the mean refractive index is 3.00 (2.76 at 38° from a, 3.06 at 48° from c and 3.16 at 13° from b), with a birefringence of 0.393. That photon's energy lies above the direct gap, so the index there is the real part of a complex one, and can change fast with the wavelength. The mean index rises by 0.0961 from 656 to 486 nm, for an Abbe number of 20.8, which doesn't count, since the crystal absorbs at or near those wavelengths.", "Sunlight (AM1.5G) offers 26.3 mA/cm² above the band gap of 1.58 eV, of which a film 500 nm thick on a mirror, with no reflection at its front, absorbs 17.3 by direct transitions. With only the radiative loss of a perfect absorber with that gap, the film's efficiency would be 20.2%.", "The shift exceeds the gap that it corrects, so the strength of the absorption near the edge is uncertain. In a magnet one shift for all transitions is crude, and those within an ion's own shell, which colour many such crystals, are missing. Its magnetic order, with its orbitals, has less symmetry than the given structure, and so adds to any difference between polarisations. Domains, or warmth, would average that part out. Local fields would lower the index and the absorption most for light polarised perpendicular to its chains. If p, d or f levels of Sb form a band edge, spin–orbit coupling mixes them, which can brighten a weak or forbidden transition, though not one that parity forbids, and can shrink the spread between polarisations. r²SCAN+rVV10 misplaces the f levels of Ce, so the transitions from or to them are unreliable.", "The remaining notes are on the crystal's structure and ground state.", "The magnetic order is undecided, since the lowest states are too close to rank with confidence.", "A distortion to a lower symmetry shifts atoms by up to 0.02 Å, which is averaged out in the structure that is given."], "on_the_method": {"known_error": "Our tests don't cover a spectrum that fails its checks."}}, "run_times": {"this_property": ["HSE06 single point with band energies (20 atoms, 20 k-points, bands at 4 k-points, spin-polarised): 36 min on 32 vCPUs (Intel Xeon).", "r²SCAN+rVV10 single point with independent-particle optics, with its SCF unconverged, 2 runs (20 atoms, 90 k-points, 116 empty bands, spin-polarised): 13 to 21 min each on 16 vCPUs (Intel Xeon).", "r²SCAN+rVV10 single point with independent-particle optics (20 atoms, 90 k-points, 116 empty bands, k·p interpolation between the k-points, spin-polarised): 39 min on 32 vCPUs (Intel Xeon).", "r²SCAN+rVV10 single point with independent-particle optics (20 atoms, 90 k-points, 1 k-point for the optics, 50 empty bands, spin-polarised): 41 min on 16 vCPUs (Intel Xeon).", "Together these used 60 vCPU-hours."]}}